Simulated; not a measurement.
{"formula": "ScPt2Si2", "space_group": "C2/m", "property": "plasma frequency and Fermi velocity", "method": {"name": "r²SCAN", "program": "The DFT code and BoltzTraP2 26.3.1", "known_error": "In our tests on 28 metals, its plasma frequencies missed the measured ones by 13% in the median and were mostly too high, most of all in the magnets Fe and FeSn, at 1.7 and 2.6 times the measured."}, "notes": ["BoltzTraP2 interpolated the bands from 728 irreducible k-points. The sums over the Fermi surface are at 300 K, without spin–orbit coupling. The plasma frequency is Drude's, unscreened. All electrons are taken to have one mean free path λ, which isn't calculated. Correlations that make electrons heavier are left out."], "caution": "The crystal's structure or ground state is in some doubt; see the notes after the results.", "structure": {"cell": {"a": 5.42, "b": 6.67, "c": 5.162, "beta": 117.89}, "sites": [["Sc", "2a", 0, 0, 0], ["Pt", "4h", 0, 0.2186, 0.5], ["Si", "4i", 0.4021, 0, 0.7435]], "relaxed_in": "r²SCAN", "starting_structure": "a calculated one from the Alexandria database"}, "values": {"plasma_frequency_eV": 4.66, "rms_fermi_velocity_1e5_m_per_s": 6.63, "resistivity_times_mean_free_path_1e-16_ohm_m2": 16.0, "lowest_plasma_frequency_eV": 4.08, "highest_plasma_frequency_eV": 5.58, "resistivity_times_mean_free_path_along_best_axis_1e-16_ohm_m2": 11.1, "resistivity_times_mean_free_path_along_worst_axis_1e-16_ohm_m2": 20.9}, "ground_state": {"method": "r²SCAN", "program": "dft", "energy_above_hull_meV_per_atom": 58, "magnetic_order": "none"}, "notes_on_the_results": {"notes": ["The plasma frequency is 5.58 eV normal to the ab plane, 4.16 along b and 4.08 along a, with a root mean square of 4.66. On their own k-mesh, these sums have 0.31 states per eV and atom at the Fermi level.", "The resistivity times λ is 11.1 × 10⁻¹⁶ Ω m² at 3° from the normal to the ab plane, 20.3 at 3° from a and 20.9 along b, with a harmonic mean of 16.0.", "The remaining notes are on the crystal's structure and ground state.", "Another structure of this formula, one built by analogy with a form of YPt₂Si₂, in space group P4/nmm, lies 28 meV per atom below the crystal."]}, "run_times": {"this_property": ["r²SCAN single point with band energies, 2 runs (5 atoms, 504 k-points): 19 s (bands at 300 k-points) and 20 s (bands at 320 k-points) on 4 vCPUs (Intel Xeon).", "r²SCAN single point with band energies (5 atoms, 504 k-points, bands at 728 k-points): 5 s on 16 vCPUs (AMD EPYC).", "BoltzTraP2, band interpolation and Boltzmann transport, 2 runs (5 atoms, 3 bands): 8 s (300 irreducible k-points) and 8 s (728 irreducible k-points) on 4 vCPUs (Intel Xeon).", "Together these used 5.0 vCPU-minutes."]}}